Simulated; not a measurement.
{"formula": "LiCeF5", "space_group": "I4_1/a", "property": "orbital make-up of the electronic states", "method": {"name": "r²SCAN, with Löwdin's projections of the states", "program": "our DFT code", "known_error": "In our tests on 61 crystals, our DFT code and VASP agreed within 0.05 eV on a centre and 1 point on a share nine times in ten, but another choice of orbitals often changes a share by 10 to 60% of itself, and typically moves a centre by 0.1 eV, or by 0.3 for an early metal's d and 0.7 for a metal's p."}, "notes": ["Our DFT code projects the states on free atoms' orbitals, made orthogonal by Löwdin's method, and our own script averages over energy, so counts and shares are approximate.", "A shell's centre is the mean energy of the middle 80% of its filled states, over all its element's atoms, and its marks are the means around their 10% and 90% points. Its count includes its share of the bonds, so a formally empty shell has one too.", "What a shell has below the lowest energy that is counted, as in the 2s bands of N, O and F, is left out, so its count can be short.", "Energies are from the valence-band top, and states are counted down to −12 eV. A shell may have gaps between its marks, so its centre is a mean and needn't be a level. Weight in a distant band can pull a mark far out, and the centre too.", "The shares of the highest filled and the lowest empty state are means over any states that are degenerate with them. Those within 0.3 eV can differ, since a flatter band nearby can outweigh that state.", "The rest of the states lies in shells that aren't named, such as most elements' outer s, or in no orbital, as between the atoms. Most metals' empty p shells aren't projected on, so their neighbours' counts and shares take in part of that weight.", "The d shell of Ce is wide enough to take in part of the neighbours' states, so its weight in the filled states can be too high.", "These states are calculated without spin–orbit coupling, which would split Ce 4f.", "The remaining notes are on the crystal's structure and ground state.", "The gap of a halide in r²SCAN is typically 25 to 35% too narrow, by our tests."], "structure": {"origin_choice": 2, "cell": {"a": 14.736, "c": 6.524}, "sites": [["Li", "16f", 0.0719, 0.1662, 0.2683], ["Ce", "16f", 0.0626, 0.0559, 0.7445], ["F", "16f", 0.0357, 0.0516, 0.3685], ["F", "16f", 0.0488, 0.1659, 0.9807], ["F", "16f", 0.0675, 0.3592, 0.6791], ["F", "16f", 0.0764, 0.4596, 0.0037], ["F", "16f", 0.1577, 0.4563, 0.3949]], "relaxed_in": "r²SCAN", "starting_structure": "a calculated one from the Materials Project"}, "values": {"filled_shells": {"Ce 5d": {"electrons_per_atom": 1.1, "centre_eV": -2.34, "lower_mark_eV": -3.0, "upper_mark_eV": -1.1}, "Ce 4f": {"electrons_per_atom": 0.7, "centre_eV": -1.21, "lower_mark_eV": -2.3, "upper_mark_eV": -0.3}, "F 2p": {"electrons_per_atom": 5.5, "centre_eV": -1.19, "lower_mark_eV": -2.6, "upper_mark_eV": -0.2}}, "shares_within_0.3_eV_of_the_valence_band_top_percent": {"F 2p": 96, "Ce 4f": 2, "the rest": 2}, "shares_within_0.3_eV_of_the_conduction_band_bottom_percent": {"Ce 4f": 96, "F 2p": 4, "the rest": 1}, "shares_of_the_highest_filled_state_percent": {"F 2p": 96, "Ce 4f": 1, "the rest": 3}, "shares_of_the_lowest_empty_state_percent": {"Ce 4f": 99, "F 2p": 1}}, "ground_state": {"method": "r²SCAN", "program": "our DFT code", "energy_above_hull_meV_per_atom": 0, "magnetic_order": "none"}, "run_times": {"this_property": ["Our DFT code, r²SCAN single point with density of states (56 atoms, 5×5×5 k-mesh, 10×10×10 k-mesh for the density of states): 5.6 min on 16 vCPUs (AMD EPYC)."]}}